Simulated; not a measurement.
{"material": "amorphous Al₅₈Mg₂₁Ti₂₁ oxide", "nominal_atomic_percent": {"Al": 23.2, "Mg": 8.4, "O": 60.0, "Ti": 8.4}, "how_its_cells_were_made": "The learned potential PET-MAD-S 1.6 cooled 6 melts of about 102 atoms (starting temperature 3200 to 3600 K) at 71 to 79 K/ps, with its pressure corrected to DFT's, to 45% of their starting temperature, and then to 300 K in a few ps. VASP, in r²SCAN+rVV10 without spin, then relaxed each glass's atoms and volume at 0 K. Springs kept the hot anions from pairing. So fast a quench leaves more disorder than a real glass has, and the composition may really crystallise or unmix.", "cells": 6, "density": {"method": "The volume that VASP's r²SCAN+rVV10 gave after the learned potential's quench.", "known_error": "It was 4% from the measured density (root mean square) in 45 oxide glasses and dense films.", "g_per_cm3": 3.26}, "thermal_conductivity": {"method": "Calculated by the harmonic theory of Allen and Feldman, in r²SCAN+rVV10 without spin, by our plane-wave PAW DFT code. That relaxed each cell's atoms again at its volume, to 0.003 eV/Å, and found its force constants by perturbation theory, at 500 eV and Γ. They were interpolated to 4×4×4 wavevectors, with the long-ranged forces of the Born charges. A mode's diffusivity sums its couplings to the others by the heat flux, and we gave that sum's delta function a Gaussian's standard deviation of 1.3 to 1.4 meV, which is four spacings of the lower half of the modes. The modes have Bose–Einstein statistics, and the structure is frozen at every temperature. Anharmonicity, the long free paths of sound waves, any electrons' heat and a film's interfaces are left out.", "known_error": "It usually reads low, and it failed its check on films. For about 55 bulk oxide glasses at room temperature, it gave a median 0.8 of the measured value, and 0.65 to 1.1 for eight in ten. About a quarter of those were measured as diffusivities, which we multiplied by our own heat capacities. For 19 oxide and nitride films the median was 0.8 too, but that range was 0.5 to 1.6, and it predicted the changes between one laboratory's films no better than assuming none. In–Zn and In–Ga–Zn oxides read 0.45 to 0.75, and no oxide of Hf or Zr could be checked. Other temperatures are nearly unchecked, and the cold values can be much lower still, as Si₃N₄'s was at 100 K.", "numerical_tests": "In tests on three to fourteen oxide cells each, other k-points, a higher cutoff or HSE06 moved the value at 300 K by under 2%. Twice the atoms moved Al₂O₃'s by 2%, and SiO₂'s by −1 ± 8%. VASP's force constants, with our own sum, agreed within 3% in two cells.", "at_300_k_w_per_m_k": 1.39, "its_standard_error_over_the_cells": 0.02, "by_cell_at_300_k_w_per_m_k": {"1": 1.3, "2": 1.39, "3": 1.46, "4": 1.44, "5": 1.39, "6": 1.38}, "thermal_diffusivity_at_300_k_mm2_per_s": 0.555, "by_temperature_w_per_m_k": {"100 K": 0.573, "150 K": 0.881, "200 K": 1.11, "250 K": 1.27, "300 K": 1.39, "400 K": 1.54, "500 K": 1.63, "600 K": 1.68}}, "minimum_thermal_conductivity": {"method": "Cahill and Pohl's formula, for comparison, with the speeds of sound from Voigt's averages of VASP's r²SCAN+rVV10 elastic constants. For those a learned potential proposed how the ions follow a strain.", "known_error": "For about 75 oxides and nitrides, the value at 300 K was a median 1.0 times the measured one, and 0.7 to 1.6 for eight in ten. Such cells' Young's moduli average about a fifth under the measured ones, so the speeds are probably a tenth low.", "longitudinal_and_transverse_speeds_km_per_s": [7.24, 3.86], "at_300_k_w_per_m_k": 1.3, "at_high_temperature_w_per_m_k": 1.7}, "thermodynamics": {"method": "Our harmonic sums over the same r²SCAN+rVV10 modes of our DFT code, at constant volume.", "known_error": "They weren't checked against measurements. They leave out anharmonicity, expansion, the glass transition and the configurational entropy.", "heat_capacity_j_per_g_k": {"100 K": 0.242, "150 K": 0.414, "200 K": 0.561, "250 K": 0.678, "300 K": 0.77, "400 K": 0.893, "500 K": 0.967, "600 K": 1.01}, "vibrational_entropy_at_300_k_j_per_k_and_mole_of_atoms": 14.7, "zero_point_energy_mev_per_atom": 84.4}, "vibrations": {"method": "Our sums over the same harmonic r²SCAN+rVV10 modes and Allen–Feldman diffusivities of our DFT code, with the cells pooled. A participation ratio is 1 where all atoms share a mode's energy equally.", "known_error": "They weren't checked against measurements. In four cells of various glasses, VASP's wavenumbers agreed within about 5 cm⁻¹ (root mean square). So small a cell describes the lowest band poorly, and overstates a localised mode's participation ratio.", "columns": ["per cent of the modes", "their mean diffusivity in mm²/s", "per cent of the conductivity at 300 K", "their mean participation ratio at Γ", "per cent of the infrared intensity at Γ, by the Born charges of every cell"], "by_wavenumber_per_cm": {"0 to 100": [3.3, 1.148, 10.1, 0.3, 0.7], "100 to 200": [12.4, 0.715, 22.5, 0.46, 2.7], "200 to 300": [16.0, 0.637, 24.1, 0.48, 7.1], "300 to 400": [15.0, 0.573, 18.2, 0.49, 12.1], "400 to 500": [12.9, 0.462, 11.0, 0.45, 13.9], "500 to 600": [11.7, 0.354, 6.5, 0.4, 16.6], "600 to 700": [9.8, 0.277, 3.4, 0.33, 20.0], "700 to 800": [8.6, 0.258, 2.2, 0.27, 15.2], "800 to 900": [7.3, 0.262, 1.5, 0.21, 8.6], "900 to 1000": [2.7, 0.224, 0.4, 0.11, 2.7], "1000 to 1100": [0.2, 0.102, 0.0, 0.03, 0.5]}}, "dielectric_response": {"method": "Perturbation theory in r²SCAN+rVV10 by our DFT code, on a shifted 2×2×2 mesh, with the ions' part from the harmonic modes at Γ. One soft mode can dominate that part in a cell, so these are medians over every cell.", "known_error": "These weren't themselves checked against measurements. In 356 oxide cells both constants were a median 2% above those of a method in VASP, whose static constant erred by about 25% against measured oxides. That one was 1.6 to 1.8 times too high for five of nine films with much La or Zr, and only 0.4 to 0.6 of the four highest measured constants, those of Nb₂O₅, SrTa₂O₆, LaLuO₃ and a bismuth borate.", "electronic_dielectric_constant": 3.32, "static_dielectric_constant": 12.0, "mean_born_charges_e": {"Al": 2.86, "Mg": 2.11, "O": -1.98, "Ti": 4.12}}, "run_times": ["r²SCAN+rVV10 relaxation, perturbation theory with a field and Allen–Feldman sums in our DFT code, 6 runs (98 to 105 atoms): 353 to 522 s each on 16 vCPUs (AMD EPYC)."]}